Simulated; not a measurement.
{"property": "binding of a point defect to a dislocation", "host": "Ge", "host_structure": "diamond-cubic", "dislocation": "30° Shockley partial", "burgers_vector": "1/6⟨112⟩, 2.32 Å long", "line": "⟨110⟩", "glide_plane": "{111}", "form": "glide set, with its core atoms paired along the line", "defect": "Ti in place of Ge", "series": ["Substitutes for Ge, and its vacancy, at the 30° Shockley partial in Ge, by defect", "Ti in place of Ge at the dislocations of Ge, by dislocation", "Substitutional Ti at the 30° Shockley partial in diamond-cubic elements, by host"], "definition": "The defect's energy in the perfect crystal less that at its best place found at the core, each over the same cell without it, so that a positive value means attraction. The defect is defined by the atoms added and removed, and may take any shape. The main value has the Fermi level at the middle of each method's own gap, and on each side the charge that HSE06 makes stable there, among those found. The cores' own bands keep their filling.", "cell": "A periodic cell of 576 atoms, 16.1 Å long along the line, has two straight dislocations of opposite sign, joined by a ribbon of intrinsic stacking fault. Each lies 19 Å from the nearest other, and the cell was strained to cancel its mean stress, except along the line. One dislocation takes the defect.", "method": "Plane-wave PAW DFT in our DFT code, at 0 K, with no vibrations or spin–orbit coupling. Every run has a cutoff of 330 eV (the middle of its fade, and below the program's default for many elements), with our DFT code's larger frozen core for Ge, and Gaussian smearing of 0.01 eV. r²SCAN relaxed the structures, at its own lattice. The values in HSE06 and a dielectric-dependent r²SCAN hybrid (5.6% exact exchange, which is 1/ε∞ in r²SCAN) are single points on those. Each supercell's energy follows our DFT code's search for lower electronic states, magnetic ones included. The reference is a perfect supercell of 576 atoms with the same length along the line. Forces are under 0.02 eV/Å, at the k-point (¼, ¼, ¼). Charged cells have Kumagai and Oba's correction, with r²SCAN's static permittivity (a mean of 17.7), and the two cells are aligned by the potential at the atoms farthest from the cores. A charge counts only where our own test finds its carriers bound to the defect, and not spread through the cell or along a core. A carrier that only a hybrid's own relaxation would trap is missed.", "search": "At the core the learned potential PET-MAD made 79 relaxations, from unlike sites and from random leaps. At each charge of the main search another learned potential relaxed 59 starts. DFT relaxed 12 structures: the lowest of those and some sites picked for their strain or bonding, and at other charges its own lowest and some with a bond opened. The perfect crystal was searched likewise, with 8 in DFT.", "known_errors": "This kind of calculation missed its small check against measurements. In Si, r²SCAN binds neutral O 44% and neutral B 90% more strongly than measured, and neutral Au 53% more weakly, though measurements average over sites. A weaker check of sites, mostly against images of nitride alloys, passed with 9 of 10: in eight cases in GaN, AlN and diamond (four from one experiment) r²SCAN puts the solute on the observed side of the core, as its size alone would, and in GaN it picks the dislocation that gathers more Al, but not the one that gathers more Mg. Binding energies in other hosts, and the charge levels, are unchecked. In 15 repeats, a cell with 1.8 times the atoms changed r²SCAN's binding by 0.025 eV (3%) on average, and by up to 0.08 eV (20%) for a charged dopant in GaAs. In 5, a longer line changed it by 0.016 eV (1%) on average. In 29 random cases, two searches from different seeds, one twice as wide and neither with exchanges of atoms, gave main values within 0.05 eV in 25. For a vacancy and an interstitial in SiC they differed by 0.6 and 0.7 eV (19 and 66%). In 6 cases the energy at some charge differed by over 0.1 eV, so the other charges and the levels are less sure. On 67 bindings in 14 semiconductors, r²SCAN in VASP differed by 0.024 eV (2%) on average, and at most by 0.18 eV (43%), for Cu in InP. That leaves out five in which VASP ended in another spin state, and those in which it gave no value. In 58 tests of r²SCAN, PBEsol and RPBE on small cells, these settings gave forces within 0.5% of those at 600 eV with the default cores.", "doubts": ["Some of these results are doubtful; see the notes after them."], "charge": {"at_the_core": 0, "in_the_perfect_crystal": -1}, "binding_energy_eV": {"r²SCAN": 1.03, "HSE06": 0.87, "dielectric-dependent r²SCAN hybrid": 0.93}, "agreement": "All find attraction. They span 0.16 eV, or 17% of their mean size.", "by_charge": {"+2": {"r²SCAN at the core": "leaves holes in a band", "r²SCAN in the perfect crystal": "leaves holes in a band"}, "0": {"r²SCAN at the core": "7 Ge at 2.49–3.10 Å, 0.0 μB", "r²SCAN in the perfect crystal": "4 Ge at 2.52 Å, 0.0 μB", "binding_eV": {"r²SCAN": 0.84, "HSE06": 0.88}}, "−1": {"r²SCAN at the core": "7 Ge at 2.50–3.04 Å, 1.0 μB, and metastable, as freeing carriers to a band gains 0.08 eV", "r²SCAN in the perfect crystal": "4 Ge at 2.51–2.52 Å, 1.0 μB"}, "−2": {"r²SCAN at the core": "leaves electrons in a band", "r²SCAN in the perfect crystal": "9 Ge at 2.60–2.97 Å, 2.0 μB, and metastable, as freeing carriers to a band gains 0.83 eV"}}, "charge_levels": {"about": "Transitions between the charges that count, in eV above the perfect crystal's valence edge, so with no shallow, hydrogen-like ones. HSE06 has only the charges that r²SCAN makes stable in or near its gap, at the core or in the crystal. The core's are given only within the window in which the clean core stays neutral, as judged by the clean array's bands and by opening a bond to trap two carriers.", "r²SCAN": {"crystal's_gap": 0.34, "in_the_perfect_crystal": "none found", "window": [0.09, 0.23], "at_the_core": "none found", "binding_eV_with_the_Fermi_level_at_the_window's_ends": [0.84, 0.84]}, "HSE06": {"crystal's_gap": 0.77, "in_the_perfect_crystal": {"0/−1": 0.38}, "window": [0.11, 0.61], "at_the_core": {"0/−1": 0.54}, "binding_eV_with_the_Fermi_level_at_the_window's_ends": [0.88, 0.72]}}, "by_place": {"about": "r²SCAN's binding at each unlike place that it relaxed, with the charge 0 there and in the perfect crystal.", "columns": ["x from the core's middle (Å)", "y", "the clean site's volume (% over the crystal's)", "nearest atoms", "binding (eV)"], "rows": [[-0.6, 1.3, 1.7, "7 Ge at 2.49–3.10 Å", 0.84], [0.7, 1.1, 2.3, "6 Ge at 2.49–3.11 Å", 0.66], [-1.8, -0.1, 8.5, "4 Ge at 2.52–2.55 Å", 0.36], [-1.0, 3.4, -4.8, "6 Ge at 2.42–2.90 Å", 0.24], [11.1, -9.1, 0.1, "4 Ge at 2.52 Å", 0.01, "between the dislocations"]]}, "structures_in_r²SCAN": {"about": "Of the main states. Atoms are given in Å from the guest, with z along the line, and at the core y normal to {111}. The crystal's nearest neighbours are 2.46 Å apart. A Löwdin charge depends on its basis, and suits only a comparison of the two places.", "clean_core": {"period_ang": 8.03, "in_8.03_ang_of_line": {"rings_of_3_4_5_or_7_atoms": {"5": 3}, "atoms_without_their_four_usual_neighbours": {}}, "shortest_and_longest_bonds_ang": {"Ge–Ge": [2.41, 2.57]}, "least_and_greatest_bond_angle_deg": [90, 126]}, "at_the_core": {"ang_from_the_core's_middle": 1.5, "side": "the extra half-plane's (compressed)", "clean_site's_Voronoi_volume_percent_over_the_crystal's": 1.7, "clean_site's_neighbours": {"Ge": 4}, "electron's_potential_energy_at_the_clean_site_over_the_far_atoms'_eV": 0.11, "nearest_atoms": "7 Ge at 2.49–3.10 Å", "ang_off_its_site": 0.98, "host_atoms_that_moved_over_0.3_bonds": 0, "Lowdin_charge_e": 0.78, "moment_added_to_the_cell_muB": 0.0, "atoms": ["Ti 0.00 0.00 0.00", "Ge 0.77 1.87 1.44", "Ge 0.85 -0.48 -2.34", "Ge -1.12 -1.35 1.83", "Ge -2.59 -0.61 -0.30", "Ge 2.32 -1.20 0.65", "Ge -0.41 2.75 -0.64", "Ge -1.42 -1.41 -2.36", "Ge -2.70 1.87 -0.49", "Ge 0.71 1.93 -2.71", "Ge 3.97 -0.63 -1.11", "Ge 3.00 2.78 1.10", "Ge -0.45 2.75 3.38"]}, "in_the_perfect_crystal": {"nearest_atoms": "4 Ge at 2.51–2.52 Å", "ang_off_its_site": 0.01, "host_atoms_that_moved_over_0.3_bonds": 0, "Lowdin_charge_e": 0.87, "moment_added_to_the_cell_muB": 1.0, "guest's_Hirshfeld_moment_muB": 0.84, "charge_correction_eV": 0.04, "atoms": ["Ti 0.00 0.00 0.00", "Ge 1.19 -0.85 2.04", "Ge 1.20 -0.83 -2.05", "Ge -2.37 -0.85 0.01", "Ge 0.01 2.52 -0.02", "Ge -1.15 3.29 2.00", "Ge -3.49 -0.01 -2.00", "Ge 0.02 -0.03 4.03", "Ge 3.49 -0.01 2.02", "Ge 1.18 -3.28 -2.02", "Ge 0.03 -0.01 -4.03", "Ge 2.32 3.31 -0.01", "Ge -2.35 -3.29 0.01", "Ge -3.51 -0.03 2.01", "Ge -1.15 3.32 -2.01", "Ge 1.18 -3.30 2.05", "Ge 3.50 -0.01 -2.05"]}}, "notes_on_the_results": {"doubts": ["Our DFT code warned of gap_may_close in HSE06 and the dielectric-dependent r²SCAN hybrid."]}, "run_times": ["r²SCAN relaxation of the host alone in the dipole's cell, with a search for lower electronic states, in our DFT code (576 atoms): 397 s on 32 vCPUs (AMD EPYC).", "a search of a defect's sites and shapes, with the learned potential PET-MAD, 2 runs (576 atoms): 336 to 339 s each on 16 vCPUs (AMD EPYC).", "r²SCAN relaxation of the defect in the dipole's cell, with a search for lower electronic states, in our DFT code, 12 runs (576 atoms): 50 to 107 s each on one H100.", "relaxations with a learned potential, and not DFT, 8 runs (576 atoms): 4 to 14 s each on one shared H100.", "r²SCAN relaxation of the host after the guest has left, in the dipole's cell, with a search for lower electronic states, in our DFT code, 2 runs (576 atoms): 30 to 34 s each on one H100.", "HSE06 single point of the defect in the dipole's cell, with a search for lower electronic states, in our DFT code, 2 runs (576 atoms): 107 to 134 s each on one H100.", "HSE06 single point of the host alone in the dipole's cell, with a search for lower electronic states, in our DFT code (576 atoms): 48 s on one H200.", "r²SCAN relaxation of carriers that the clean core traps, in the dipole's cell, with a search for lower electronic states, in our DFT code, 2 runs (576 atoms): 408 to 462 s each on 32 vCPUs (AMD EPYC).", "dielectric-dependent r²SCAN hybrid single point of the defect in the dipole's cell, with a search for lower electronic states, in our DFT code (576 atoms): 91 s on one H100.", "dielectric-dependent r²SCAN hybrid single point of the host alone in the dipole's cell, with a search for lower electronic states, in our DFT code (576 atoms): 66 s on one H200.", "r²SCAN relaxation of the host alone in the perfect supercell, with a search for lower electronic states, in our DFT code (576 atoms): 359 s on 32 vCPUs (AMD EPYC).", "r²SCAN relaxation of the defect in the perfect supercell, with a search for lower electronic states, in our DFT code, 8 runs (576 atoms): 55 to 144 s each on one H100.", "HSE06 single point of the defect in the perfect supercell, with a search for lower electronic states, in our DFT code, 2 runs (576 atoms): 109 to 255 s each on one H100.", "HSE06 single point of the host alone in the perfect supercell, with a search for lower electronic states, in our DFT code (576 atoms): 46 s on one H200.", "dielectric-dependent r²SCAN hybrid single point of the defect in the perfect supercell, with a search for lower electronic states, in our DFT code (576 atoms): 218 s on one H100.", "dielectric-dependent r²SCAN hybrid single point of the host alone in the perfect supercell, with a search for lower electronic states, in our DFT code (576 atoms): 62 s on one H200."]}